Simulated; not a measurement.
{"formula": "CaAlSiN3", "space_group": "P2_1", "property": "surface energy and band edges", "of": {"face": "(0 0 1)", "termination": "2 N, with AlSi at 0.37 Å beneath it as cut"}, "method": {"name": "r²SCAN on a slab, with HSE06 for the band edges that are marked so", "program": "dft", "known_error": "In our tests on ten faces, ionisation energies were on average 0.4 eV off in HSE06 and 0.8 in r²SCAN, and up to 1.1 and 1.7 too low (MgO), and seven faces' affinities 0.3 and 0.4 eV off on average, and up to 0.9 and 1.2; the surface energy is untested."}, "notes": ["The band edges are the crystal's own, and leave out the face's states in the gap.", "The cut breaks 7.0 Al–N (1.86 Å) and 7.0 Si–N (1.76 Å) bonds per nm², for the two new faces together.", "The slab is bare and stoichiometric. A learned potential (PET-OMat) chose its cut and starting positions, from which r²SCAN relaxed it, with its middle held. A reconstruction may have been missed.", "The remaining notes are on the crystal's structure and ground state.", "The gap in r²SCAN is typically 20 to 30% too narrow, by our tests."], "caution": "Some of these results are doubtful; see the notes after them.", "values": {"surface_energy_J_per_m2": 2.74, "ionisation_energy_eV": 7.11, "electron_affinity_eV": 3.28, "ionisation_energy_hse06_eV": 7.69, "electron_affinity_hse06_eV": 2.95, "gap_at_face_eV": 3.17, "filled_surface_states_above_valence_top_eV": 0.47, "empty_surface_states_below_conduction_bottom_eV": 0.19, "tensile_surface_stress_averaged_over_directions_N_per_m": -3.0, "outer_atoms_move_out_from_slab_middle_A": {"N": -0.16}}, "structure": {"cell": {"a": 5.648, "b": 5.043, "c": 5.662, "beta": 119.6}, "sites": [["Ca", "2a", 0.1905, 0, 0.0059], ["Al", "2a", 0.1683, 0.4686, 0.6528], ["Si", "2a", 0.4833, 0.9722, 0.6499], ["N", "2a", 0.1739, 0.1059, 0.5836], ["N", "2a", 0.2604, 0.5061, 0.0166], ["N", "2a", 0.4213, 0.6305, 0.5672]], "relaxed_in": "r²SCAN", "starting_structure": "a guess, made by putting other elements into another crystal's structure, and relaxing or resizing it with learned potentials", "slab": {"atoms": 60, "thickness_A": 24.6, "surface_cell": {"a": 5.04, "b": 5.65, "gamma": 90.0}}}, "ground_state": {"method": "r²SCAN", "program": "dft", "energy_above_hull_meV_per_atom": 0, "magnetic_order": "none"}, "notes_on_the_results": {"notes": ["Another cut of this face, which the learned potential puts about as low or lower, wasn't calculated to the end or failed a check."]}, "run_times": {"this_property": ["The learned potential PET-OMat, first guess at the structure, which DFT may not use (12 atoms): 10 s on 4 vCPUs (AMD EPYC).", "The learned potential PET-OMat, screening and relaxations of candidate slabs, 3 runs (at most 128 atoms): from 89 s (1 face) to 8.8 min (12 faces) on 16 vCPUs (AMD EPYC), summing to 12 min.", "r²SCAN relaxation in a fixed cell, 6 runs (12 k-points, cell with vacuum): from 13 s (36 atoms, 5 steps) to 27 s (60 atoms, 6 steps) on 16 vCPUs (AMD EPYC), summing to 1.9 min.", "r²SCAN single point, 9 runs: from 8 s (12 atoms, 80 k-points) to 33 s (36 atoms, 16 k-points, cell with vacuum) on 4 vCPUs (AMD EPYC), summing to 2.9 min.", "r²SCAN single point, 6 runs: from 15 s (60 atoms, 16 k-points, cell with vacuum) to 2.4 min (60 atoms, 110 k-points, cell with vacuum) on 16 vCPUs, summing to 4.3 min.", "r²SCAN single point with band energies, 3 runs (60 atoms, 16 k-points, bands at 28 k-points, cell with vacuum): 44 to 53 s each on 16 vCPUs (AMD EPYC), summing to 2.5 min.", "r²SCAN single point with band energies, 2 runs (12 atoms, bands at 1 k-point): 7 s (36 k-points) and 7 s (56 k-points) on 4 vCPUs (AMD EPYC).", "HSE06 single point with band energies (12 atoms, 36 k-points, bands at 2 k-points): 12 s on 16 vCPUs (AMD EPYC).", "HSE06 single point, 3 runs (36 atoms, 9 k-points, cell with vacuum): 25 to 37 s each on 16 vCPUs, summing to 91 s.", "Together these used 6.2 vCPU-hours.", "These runs were for 4 cuts of its faces together."]}}